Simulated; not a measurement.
{"formula": "RbKPbF6", "space_group": "P-31c", "property": "electric field gradients and quadrupole couplings", "method": {"name": "r²SCAN", "program": "dft", "known_error": "In our tests on 74 crystals, 83 quadrupole couplings of various elements lay typically 10% from the measured ones, and within 25% four times in five, though small ones can be far off."}, "notes": ["The gradients are for atoms at rest. Vzz is the tensor's principal value of largest size. A coupling is the size of eQVzz/h, for the isotope's tabulated quadrupole moment Q (Stone, IAEA, INDC(NDS)-0833, 2021).", "Spin–orbit coupling is left out, which can move the gradients at and beside Pb. In our tests it moved some heavy elements' by next to nothing, and Bi's in Bi₂Se₃ by over half.", "We haven't compared a gradient at Pb with measurement, so the known error doesn't cover it.", "The remaining notes are on the crystal's structure and ground state.", "The gap of a halide in r²SCAN is typically 25 to 35% too narrow, by our tests."], "structure": {"cell": {"a": 6.509, "c": 10.339}, "sites": [["Rb", "2b", 0, 0, 0], ["K", "2c", "1/3", "2/3", 0.25], ["Pb", "2d", "2/3", "1/3", 0.25], ["F", "12i", 0.0651, 0.4017, 0.6393]], "relaxed_in": "r²SCAN", "starting_structure": "a calculated one from the Alexandria database"}, "values": {"sites": {"Rb": {"Vzz_1e21_V_per_m2": 2.68, "asymmetry": 0.0, "isotope": "87Rb", "quadrupole_coupling_size_MHz": 8.64, "highest_NQR_line_MHz": 4.32}, "K": {"Vzz_1e21_V_per_m2": 1.78, "asymmetry": 0.0, "Vzz_axis": "along c", "isotope": "39K", "quadrupole_coupling_size_MHz": 2.6, "highest_NQR_line_MHz": 1.3}, "Pb": {"Vzz_1e21_V_per_m2": 7.01, "asymmetry": 0.0}, "F": {"Vzz_1e21_V_per_m2": 13.1, "asymmetry": 0.05}}}, "ground_state": {"method": "r²SCAN", "program": "dft", "energy_above_hull_meV_per_atom": 28, "magnetic_order": "none"}, "run_times": {"this_property": ["r²SCAN single point with electric field gradients (18 atoms, 144 k-points): 31 s on 4 vCPUs (Intel Xeon)."]}}